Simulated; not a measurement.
{"formula": "C6H7ClN4O2", "space_group": "C2/c", "property": "relaxed structure and formation energy", "method": {"name": "r²SCAN+rVV10", "program": "dft", "known_error": "On molecular and organic crystals with hydrogen in our tests, none with a Hubbard U, it put 14 formation energies 0.1 eV per atom below their measured enthalpies, and made volumes 5% too small, on average. Its competing phases and elements may have used any of our builds. Put on one zero, their energies agreed within 0.13 meV per atom in nine of ten, but about one magnetic run in fifty ended in another state."}, "notes": ["The hull is built from a list of measured and predicted phases of these elements, in the same method. Most of those were relaxed by a learned potential and then loosely by DFT, which in a few left the potential's cell as it was.", "The formation energy leaves out zero-point energy, which matters with so much hydrogen.", "The cohesive energy is relative to free atoms, and not to free molecules.", "An organic compound can lie far above the hull and still keep, since its bonds change only over high barriers.", "The groups are judged by their atoms' distances, and leave out bonds to metals.", "A label such as C1 counts that element's sites, in the structure's order.", "The formation energy is relative to graphite, H₂ molecules, O₂ molecules, N₂ molecules and Cl₂ molecules.", "Our list of phases has no other structure of this formula, so none was compared.", "In a crystal of molecules, the gap in r²SCAN+rVV10 was typically 35 to 45% narrower than by G₀W₀ in our tests."], "values": {"formation_energy_eV_per_atom": -0.107, "energy_above_hull_meV_per_atom": 422, "cohesive_energy_eV_per_atom": 4.55, "band_gap_eV": 2.23, "gap_is_direct": false, "least_direct_gap_eV": 2.45, "density_g_per_cm3": 1.74, "volume_Å3_per_atom": 9.68, "magnetic_order": "none", "covalent_groups_of_non_metals_per_formula_unit": {"C6H7ClN4O2": 1}, "dimensions_of_bonding": 0, "is_polar": false, "nearest_neighbours_Å": {"C–H": 1.08, "O–N": 1.23, "C–N": 1.3, "C–C": 1.4, "C–Cl": 1.72}, "neighbours": {"C1": "3 N (1 at 1.33 and 2 at 1.36 Å)", "C2": "1 H at 1.09 Å, 1 N at 1.31 Å and 1 C at 1.40 Å (N–C–C 124°)", "C3": "1 N at 1.30 Å, 1 C at 1.41 Å (N–C–C 122°) and 1 Cl at 1.72 Å", "C4 and C6": "3 H at 1.08 to 1.09 Å and 1 N at 1.46 Å", "C5": "2 C at 1.40 and 1.41 Å and 1 N at 1.43 Å", "H1, H2, H3, H4, H5, H6 and H7": "1 C at 1.08 to 1.09 Å", "O1 and O2": "1 N at 1.23 to 1.24 Å", "N1 and N2": "2 C at 1.30 to 1.36 Å (116 to 119° apart)", "N3": "3 C (1 at 1.33 and 2 at 1.46 Å)", "N4": "2 O at 1.23 and 1.24 Å (123° apart) and 1 C at 1.43 Å", "Cl": "1 C at 1.72 Å"}, "lowest_mixture_of_other_formulas": [{"formula": "NH4Cl", "space_group": "P-43m", "share_of_atoms": 0.3, "formation_energy_eV_per_atom": -0.706, "structure_is_from": "the Materials Project"}, {"formula": "NH4HCO3", "space_group": "Pccn", "share_of_atoms": 0.25, "formation_energy_eV_per_atom": -0.965, "structure_is_from": "the Materials Project"}, {"formula": "C", "share_of_atoms": 0.25}, {"formula": "N2", "space_group": "P4_2/mnm", "share_of_atoms": 0.1, "formation_energy_eV_per_atom": -0.047, "structure_is_from": "the Materials Project"}, {"formula": "C3H3O3N3", "space_group": "C2/c", "share_of_atoms": 0.1, "formation_energy_eV_per_atom": -0.711, "structure_is_from": "the Materials Project"}], "energy_above_that_mixture_meV_per_atom": 422}, "measured": ["The calculation began from the structure of COD 4031291 (doi:10.1021/acs.joc.5b01044).", "Measured: volume 10.18 Å³/atom (120 K, diffraction)."], "structure": {"cell": {"a": 19.561, "b": 3.655, "c": 23.671, "beta": 113.73}, "sites": [["C", "8f", 0.0232, 0.102, 0.3882], ["C", "8f", 0.0541, 0.227, 0.064], ["C", "8f", 0.0993, 0.0627, 0.6625], ["C", "8f", 0.1057, -0.015, 0.3356], ["C", "8f", 0.1151, 0.076, 0.1134], ["C", "8f", 0.1553, 0.2572, 0.4399], ["H", "8f", 0.063, 0.3404, 0.0251], ["H", "8f", 0.1085, 0.2157, 0.3073], ["H", "8f", 0.0618, 0.1995, 0.8074], ["H", "8f", 0.1374, 0.44, 0.4674], ["H", "8f", 0.1598, -0.1515, 0.353], ["H", "8f", 0.1916, 0.3988, 0.4222], ["H", "8f", 0.187, 0.0321, 0.4692], ["O", "8f", 0.1919, 0.2608, 0.0675], ["O", "8f", 0.2395, 0.0772, 0.6494], ["N", "8f", 0.014, 0.2392, 0.4382], ["N", "8f", 0.0324, 0.0468, 0.6618], ["N", "8f", 0.0911, 0.1147, 0.3879], ["N", "8f", 0.1864, 0.0858, 0.1103], ["Cl", "8f", 0.1657, 0.2581, 0.7276]], "relaxed_in": "r²SCAN+rVV10", "before_relaxation": {"source": "a measured one from the Crystallography Open Database", "space_group": "C2/c", "cell": {"a": 19.71, "b": 3.775, "c": 23.807, "beta": 113.11}, "sites": [["C", "8f", 0.0205, 0.1199, 0.3875], ["C", "8f", 0.0556, 0.242, 0.0643], ["C", "8f", 0.1003, 0.0389, 0.6616], ["C", "8f", 0.1015, 0.011, 0.3337], ["C", "8f", 0.1148, 0.0983, 0.1129], ["C", "8f", 0.1507, 0.278, 0.4386], ["H", "8f", 0.0643, 0.3363, 0.0307], ["H", "8f", 0.0659, 0.1232, 0.2967], ["H", "8f", 0.0959, 0.2469, 0.83], ["H", "8f", 0.1324, 0.4201, 0.4642], ["H", "8f", 0.1516, 0.0764, 0.3387], ["H", "8f", 0.1803, 0.4277, 0.4233], ["H", "8f", 0.1812, 0.0838, 0.4629], ["O", "8f", 0.1922, 0.2831, 0.0677], ["O", "8f", 0.2391, 0.0455, 0.6486], ["N", "8f", 0.0123, 0.2548, 0.4376], ["N", "8f", 0.0339, 0.0296, 0.6616], ["N", "8f", 0.088, 0.1315, 0.3868], ["N", "8f", 0.1868, 0.109, 0.1097], ["Cl", "8f", 0.1654, 0.2296, 0.7253]]}}, "notes_on_the_results": {"notes": ["DFT reaches this structure both by itself and after a learned potential has taken the relaxation's first steps. No distortion of lower symmetry was looked for, except any that an order of spins or orbitals brings, so the crystal may be unstable against one.", "The strongest bonds, judged by their lengths, form separate C₆H₇O₂N₄Cl groups, and the shortest contact between those is H–H at 2.22 Å. Between atoms other than H it is O–Cl at 2.99 Å.", "No moments survive from a start with parallel spins.", "The band gap is indirect, from Γ to the zone-boundary point k = (0.5, 0.5, 0). The least direct gap lies at Γ. Here k is in the reciprocal axes of the conventional cell."]}, "run_times": {"relaxation_and_ground_state": ["The learned potential PET-MAD, first guess at the structure, which DFT may not use (80 atoms): 43 s on 4 vCPUs (Intel Xeon).", "r²SCAN+rVV10 single point, 2 runs (80 atoms, 12 k-points, spin-polarised): 10 s each on 16 vCPUs (AMD EPYC).", "r²SCAN+rVV10 relaxation, 4 runs (80 atoms): from 17 s (20 k-points, 2 steps) to 71 s (12 k-points, 18 steps) on 16 vCPUs, summing to 2.3 min.", "r²SCAN+rVV10 single point with band energies, 2 runs (80 atoms, 20 k-points): 20 s (bands at 27 k-points) and 30 s (bands at 50 k-points) on 16 vCPUs (Intel Xeon).", "Together these used 59 vCPU-minutes."]}}